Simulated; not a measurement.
{"formula": "MgZnSe2", "space_group": "P3m1", "property": "point defect", "of": {"defect": "Zn on Mg's site"}, "method": {"name": "r²SCAN+rVV10 supercell at one k-point, searched from several starting structures in PBEsol, corrected for its size, and set against HSE06's band edges", "program": "VASP 6.6.1, with our DFT code for the band edges and the permittivity, and pydefect 0.10.1 for the correction"}, "notes": ["Charges from +2 to −2 were calculated, in a supercell of 48 atoms whose images lie 10.6 Å apart. There, at one mean-value k-point, away from Γ, VASP relaxed 16 defect structures with PBEsol, and then, with r²SCAN+rVV10, the best at each charge that the defect held. A relaxation stops, often at its first step in the second functional, once it is predicted to gain under 4 meV more in the first or 8 meV in the second, and that gain is counted. One that runs out of steps may have up to 50 meV left. The size correction (after Kumagai and Oba) uses a static permittivity of 8.0 to 8.1 by axis.", "An electron that might trap itself beside it wasn't sought. Only the nearest neighbours are listed, so longer bonds may be left out. HSE06 often makes so wide a gap too narrow, by a few tenths of an eV or, in the widest, by over 2 eV, so levels may lie further from one edge or both than is given, and one just inside the true gap may be missed. The edges' error also passes into the formation energies of charged states, and of those with a shallow or localised carrier.", "The remaining notes are on the crystal's structure and ground state.", "The gap in r²SCAN+rVV10 is typically 20 to 30% too narrow, by our tests."], "caution": "Some of these results are doubtful; see the notes after them.", "values": {"host_band_gap_eV": 2.77, "stable_charges": [0], "transition_levels": [], "formation_energy_with_fermi_level_at_valence_band_top_eV": {"0": -0.05}, "formation_energy_with_fermi_level_in_mid_gap_eV": -0.05, "growth_for_these_energies": {"favours_the_defect": "most", "chemical_potentials_from_elements_at_0_K_eV": {"Zn": 0.0, "Mg": -1.29}, "in_equilibrium_with": ["the phases into which the crystal would decompose, in its place", "solid MgSe from the Materials Project", "solid ZnSe from the Materials Project"]}}, "structure": {"cell": {"a": 4.086, "c": 6.706}, "sites": [["Mg", "1a", 0, 0, 0], ["Zn", "1b", "1/3", "2/3", 0.4989], ["Se", "1a", 0, 0, 0.6157], ["Se", "1b", "1/3", "2/3", 0.1341]], "relaxed_in": "r²SCAN+rVV10", "starting_structure": "a calculated one from the Open Quantum Materials Database"}, "ground_state": {"method": "r²SCAN+rVV10", "program": "our DFT code", "energy_above_hull_meV_per_atom": 33, "magnetic_order": "none"}, "notes_on_the_results": {"notes": ["Aligned by the mean electrostatic potential, HSE06's valence-band top lies 0.33 eV below r²SCAN+rVV10's, and its conduction-band bottom 0.21 eV above r²SCAN+rVV10's, whose gap is 2.23 eV with the supercell's settings. Unless it is said below, a deep level stays put while those edges move, so its depth changes by that edge's shift.", "The defect is neutral at every Fermi level, with no level in the gap.", "At a charge of 0, it has 4 Se at 2.43 to 2.47 Å, where Mg had 4 Se at 2.52 to 2.58 Å.", "These energies put the crystal 33 meV per atom above its competing phases of other formulas, so it is taken as level with them, which narrows the chemical potentials' range or fixes them.", "With the Fermi level at the valence-band top, the formation energy is 1.14 eV at a charge of +2. By these runs that charge is never stable, and in a larger cell the defect may not keep it.", "When neutral it costs about nothing, so it mixes freely with the host.", "The remaining notes are on the crystal's structure and ground state.", "Another structure of this formula, one from Alexandria in space group Pna2_1, lies 9 meV per atom below the crystal."], "on_the_method": {"known_error": "This sort of defect wasn't checked systematically, but donors' levels deeper than 0.1 eV were 0.4 eV from measured ones on average, and anion vacancies' 0.6 eV; formation energies were 0.5 eV off for Schottky and Frenkel pairs, nearly all in halides, and a like calculation of neutral oxygen vacancies was 0.8 eV off."}}, "run_times": {"this_property": ["Our DFT code, r²SCAN single point, 2 runs (4 atoms): 5 s (450 k-points) and 6 s (144 k-points) on 4 vCPUs (AMD EPYC).", "Our DFT code, r²SCAN single point with band energies, 2 runs (4 atoms, 144 k-points): 4 s (bands at 4 k-points) and 6 s (bands at 82 k-points) on 4 vCPUs (AMD EPYC).", "Our DFT code, HSE06 single point (4 atoms, 144 k-points): 14 s on 16 vCPUs (AMD EPYC).", "Our DFT code, r²SCAN single point with band energies (4 atoms, 240 k-points, bands at 4 k-points): 7 s on 4 vCPUs (AMD EPYC).", "Our DFT code, r²SCAN DFPT Γ-point phonons, permittivity and Born charges with their ground state (4 atoms, 196 k-points, further k-points of its own for the field's response): 58 s on 4 vCPUs (AMD EPYC).", "pydefect, finite-size charge corrections, 16 runs: 2 to 3 s each on 4 vCPUs (AMD EPYC), summing to 38 s.", "Its runs, timed or not, include those on the perfect crystal, and any on an element, but not those behind its hull of competing phases."]}}